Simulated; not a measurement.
{"formula": "LuRuB2", "space_group": "Pnma", "property": "Bader charges", "method": {"name": "r²SCAN, with Bader's analysis of the density", "program": "our DFT code", "known_error": "In our tests on over 100 crystals, our DFT code's and VASP's mean charges of an element differed by 0.01 e in the median, and by about 0.3 e at most, in perchlorates, where our DFT code's match a calculation with all the electrons."}, "notes": ["A Bader charge is not an oxidation state: in a salt it's usually smaller, and in an alloy it also counts how the atoms share the space.", "Our own script averages the atoms' charges, and gives any maximum of the density on a bond between two like atoms of a non-metal or metalloid to those atoms.", "Electrons between the atoms, as in an electride, count as an atom's unless the density has a maximum there."], "structure": {"cell": {"a": 5.788, "b": 5.237, "c": 6.26}, "sites": [["Lu", "4c", 0.0107, 0.25, 0.1665], ["Ru", "4c", 0.1806, 0.25, 0.6808], ["B", "8d", 0.1363, 0.583, 0.4633]], "relaxed_in": "r²SCAN", "starting_structure": "a measured one from the Crystallography Open Database"}, "values": {"mean_charges_e": {"Lu": 1.64, "Ru": -0.42, "B": -0.61}, "mean_basin_volumes_Å3": {"Lu": 12.7, "Ru": 16.6, "B": 9.1}}, "ground_state": {"method": "r²SCAN", "program": "our DFT code", "energy_above_hull_meV_per_atom": 0, "magnetic_order": "none"}, "run_times": {"this_property": ["Our DFT code, r²SCAN single point with Bader charges (16 atoms, 490 k-points): 20 s on 16 vCPUs (AMD EPYC)."]}}